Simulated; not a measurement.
{"formula": "NaCo2As3O10", "space_group": "P-1", "property": "Bader charges", "method": {"name": "r²SCAN+U (U = 2.3 eV on Co), with Bader's analysis of the density", "program": "our DFT code", "known_error": "In our tests on over 100 crystals, our DFT code's and VASP's mean charges of an element differed by 0.01 e in the median, and by about 0.3 e at most, in perchlorates, where our DFT code's match a calculation with all the electrons."}, "notes": ["Sites are numbered by element in the order of the structure's list, and are given only where an element's atoms differ by 0.05 e or more.", "A Bader charge is not an oxidation state: in a salt it's usually smaller, and in an alloy it also counts how the atoms share the space.", "Our own script averages the atoms' charges, and gives any maximum of the density on a bond between two like atoms of a non-metal or metalloid to those atoms.", "The remaining notes are on the crystal's structure and ground state.", "In our tests on oxides, the gap in r²SCAN with a U missed measured ones by 0.5 eV on average, and was about as often too wide as too narrow.", "r²SCAN+U can choose the wrong magnetic order, or give one to a crystal that really has none."], "structure": {"cell": {"a": 6.79, "b": 7.84, "c": 8.736, "alpha": 108.25, "beta": 108.26, "gamma": 100.17}, "sites": [["Na", "2i", 0.2452, 0.2019, 0.0514], ["Co", "2i", 0.0482, 0.851, 0.362], ["Co", "2i", 0.395, 0.67, 0.5616], ["As", "2i", 0.0415, 0.2435, 0.3294], ["As", "2i", 0.2653, 0.5729, 0.8792], ["As", "2i", 0.488, 0.1243, 0.7099], ["O", "2i", 0.0111, 0.0171, 0.2224], ["O", "2i", 0.0702, 0.698, 0.5224], ["O", "2i", 0.1024, 0.7189, 0.8599], ["O", "2i", 0.1251, 0.3768, 0.8761], ["O", "2i", 0.2297, 0.1006, 0.5863], ["O", "2i", 0.294, 0.384, 0.3922], ["O", "2i", 0.341, 0.7871, 0.3691], ["O", "2i", 0.4069, 0.5699, 0.7565], ["O", "2i", 0.4713, 0.7037, 0.0874], ["O", "2i", 0.4734, 0.0623, 0.2471]], "relaxed_in": "r²SCAN+U (U = 2.3 eV on Co)", "starting_structure": "a measured one from the Crystallography Open Database"}, "values": {"mean_charges_e": {"Na": 0.91, "Co": 1.48, "As": 2.83, "O": -1.23}, "charges_of_unlike_sites_e": {"O1": -1.24, "O2": -1.23, "O3": -1.23, "O4": -1.2, "O5": -1.25, "O6": -1.24, "O7": -1.25, "O8": -1.22, "O9": -1.25, "O10": -1.23}, "mean_basin_volumes_Å3": {"Na": 9.1, "Co": 9.3, "As": 7.6, "O": 14.9}}, "ground_state": {"method": "r²SCAN+U", "program": "our DFT code", "energy_above_hull_meV_per_atom": 3, "magnetic_order": "antiferromagnetic"}, "run_times": {"this_property": ["Our DFT code, r²SCAN+U single point with Bader charges (64 atoms, 60 k-points, spin-polarised): 5.3 min on 16 vCPUs (AMD EPYC)."]}}